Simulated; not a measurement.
{"formula": "CoNi15Ge4", "space_group": "P4/mmm", "property": "electric field gradients and quadrupole couplings", "method": {"name": "r²SCAN", "program": "our DFT code", "known_error": "In our tests on 74 crystals, none a known magnet or with a U, 83 quadrupole couplings lay typically 10% from the measured ones, but small ones can be far off, and in four salts with nearly degenerate d orbitals Fe's Mössbauer splittings were mostly 1.6 to 3 times too large."}, "notes": ["The gradients are for atoms at rest. Vzz is the tensor's principal value of largest size. A coupling is the size of eQVzz/h, for the isotope's tabulated quadrupole moment Q (Stone, IAEA, INDC(NDS)-0833, 2021). A site's number counts its element's sites in the structure's order.", "The gradients are those of the magnetic state, whose order, uneven filling of the orbitals or slight distortion can give a site a gradient or an asymmetry that the structure's symmetry forbids. Where it makes a site's atoms differ, the largest is given. An NQR line leaves out the hyperfine field of that order, which would split it.", "The remaining notes are on the crystal's structure and ground state.", "r²SCAN puts the magnetic metals Cr, Fe and Co too low in energy beside many of their compounds, so one that has been made can seem unstable, most of all where that element is among its competing phases.", "r²SCAN can give a metal moments that are too large, or that the real one lacks, and can choose the wrong order."], "caution": "Some of these results are doubtful; see the notes after them.", "structure": {"cell": {"a": 3.526, "c": 17.631}, "sites": [["Co", "1a", 0, 0, 0], ["Ni", "1c", 0.5, 0.5, 0], ["Ni", "2e", 0, 0.5, 0.5], ["Ni", "2h", 0.5, 0.5, 0.1991], ["Ni", "2h", 0.5, 0.5, 0.3996], ["Ni", "4i", 0, 0.5, 0.0978], ["Ni", "4i", 0, 0.5, 0.2992], ["Ge", "2g", 0, 0, 0.199], ["Ge", "2g", 0, 0, 0.3996]], "relaxed_in": "r²SCAN", "starting_structure": "a calculated one from the Alexandria database"}, "values": {"sites": {"Co": {"Vzz_1e21_V_per_m2": -5.39, "asymmetry": 0.0, "Vzz_axis": "along c", "isotope": "59Co", "quadrupole_coupling_size_MHz": 54.8, "highest_NQR_line_MHz": 11.7}, "Ni1": {"Vzz_1e21_V_per_m2": -0.81, "asymmetry": 0.0, "isotope": "61Ni", "quadrupole_coupling_size_MHz": 3.16, "highest_NQR_line_MHz": 1.58}, "Ni2": {"Vzz_1e21_V_per_m2": -4.9, "asymmetry": 0.08, "isotope": "61Ni", "quadrupole_coupling_size_MHz": 19.2, "highest_NQR_line_MHz": 9.62}, "Ni3": {"Vzz_1e21_V_per_m2": -4.18, "asymmetry": 0.0, "isotope": "61Ni", "quadrupole_coupling_size_MHz": 16.4, "highest_NQR_line_MHz": 8.2}, "Ni4": {"Vzz_1e21_V_per_m2": -4.97, "asymmetry": 0.0, "isotope": "61Ni", "quadrupole_coupling_size_MHz": 19.5, "highest_NQR_line_MHz": 9.73}, "Ni5": {"Vzz_1e21_V_per_m2": -1.47, "asymmetry": 0.29, "isotope": "61Ni", "quadrupole_coupling_size_MHz": 5.76, "highest_NQR_line_MHz": 2.92}, "Ni6": {"Vzz_1e21_V_per_m2": -4.95, "asymmetry": 0.13, "isotope": "61Ni", "quadrupole_coupling_size_MHz": 19.4, "highest_NQR_line_MHz": 9.73}, "Ge1": {"Vzz_1e21_V_per_m2": 0.37, "asymmetry": 0.0, "isotope": "73Ge", "quadrupole_coupling_size_MHz": 1.75, "highest_NQR_line_MHz": 0.291}, "Ge2": {"Vzz_1e21_V_per_m2": 0.15, "asymmetry": 0.0, "isotope": "73Ge", "quadrupole_coupling_size_MHz": 0.687, "highest_NQR_line_MHz": 0.115}}}, "ground_state": {"method": "r²SCAN", "program": "our DFT code", "energy_above_hull_meV_per_atom": 13, "magnetic_order": "ferromagnetic", "kind_of_order_is_decided_in_this_method": false}, "notes_on_the_results": {"notes": ["By Löwdin's projections, Co's d orbitals hold 7.65 electrons, and dxy + dx²−y² − (dxz + dyz)/2 − dz² is −0.19, with z along the axis of Vzz. These counts move charge from anions to cations, so they compare only between sites with like neighbours, and to about 0.03 electron. A positive imbalance makes Vzz more positive, but uneven p orbitals, which aren't counted, often outweigh it.", "The gradient at Ni1, Ni2, Ni3, Ni4, Ni5 and Ni6 is less sure than the known error says. In our repeats of gradients over 0.3 × 10²¹ V/m² that passed our other checks, our DFT code's and VASP's sizes differed by over a quarter at 17 of 48 sites of Ni and 12 of 44 of Ir, against 4% of all others.", "At Ni1, Ni2, Ni3, Ni4, Ni5, Ni6, Ge1 and Ge2, a coarser mesh of k-points may change the gradient by up to a quarter, or by 0.04 × 10²¹ V/m² where it is small.", "The remaining notes are on the crystal's structure and ground state.", "The magnetic order is undecided, since the lowest states are too close to rank with confidence."]}, "run_times": {"this_property": ["Our DFT code, r²SCAN single point with electric field gradients, 2 runs (20 atoms, spin-polarised): 3.0 min (392 k-points) and 4.5 min (900 k-points) on 16 vCPUs (Intel Xeon).", "Our DFT code, r²SCAN single point (20 atoms, 968 k-points, spin-polarised): 6.6 min on 16 vCPUs (Intel Xeon).", "Together these used 3.8 vCPU-hours."]}}